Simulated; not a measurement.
{"formula": "GeV4Se8", "space_group": "I-4m2", "property": "plasma frequency and Fermi velocity", "method": {"name": "r²SCAN", "program": "The DFT code and BoltzTraP2 26.3.1", "known_error": "In our tests on 28 metals, its plasma frequencies missed the measured ones by 13% in the median and were mostly too high, most of all in the magnets Fe and FeSn, at 1.7 and 2.6 times the measured."}, "notes": ["BoltzTraP2 interpolated the bands from 75 irreducible k-points. The sums over the Fermi surface are at 300 K, without spin–orbit coupling. The plasma frequency is Drude's, unscreened. All electrons are taken to have one mean free path λ, which isn't calculated. Correlations that make electrons heavier are left out.", "These are the figures of the magnetic order that is given, and can change much with that order.", "The remaining notes are on the crystal's structure and ground state.", "Without a U, r²SCAN can turn an insulating sulfide or selenide with moments into a metal, as r²SCAN did GaV₄S₈ in our tests, though most such metals had no gap in HSE06 either.", "r²SCAN can give a metal moments that are too large, or that the real one lacks, and can choose the wrong order."], "values": {"plasma_frequency_eV": 1.37, "rms_fermi_velocity_1e5_m_per_s": 1.96, "resistivity_times_mean_free_path_1e-16_ohm_m2": 93.5, "lowest_plasma_frequency_eV": 1.29, "highest_plasma_frequency_eV": 1.4, "resistivity_times_mean_free_path_along_best_axis_1e-16_ohm_m2": 77.9, "resistivity_times_mean_free_path_along_worst_axis_1e-16_ohm_m2": 156, "spin_polarisation_of_current_percent": -77}, "structure": {"cell": {"a": 7.421, "c": 10.172}, "sites": [["Ge", "2a", 0, 0, 0], ["V", "8i", 0.2261, 0, 0.3982], ["Se", "8i", 0.244, 0, 0.6343], ["Se", "8i", 0.2742, 0, 0.1343]], "relaxed_in": "r²SCAN", "starting_structure": "a calculated one from the Materials Project"}, "ground_state": {"method": "r²SCAN", "program": "dft", "energy_above_hull_meV_per_atom": 0, "magnetic_order": "ferromagnetic"}, "notes_on_the_results": {"notes": ["The plasma frequency is 1.40 eV in the ab plane and 1.29 along c, with a root mean square of 1.37.", "The resistivity times λ is 77.9 × 10⁻¹⁶ Ω m² in the ab plane and 156 along c, with a harmonic mean of 93.5.", "The mean plasma frequency is 0.46 eV for the majority spin and 1.29 eV for the minority spin, which add in squares. In these sums the two spins have 0.37 and 0.03 states per eV and atom, with root-mean-square velocities of 0.68 and 6.78 × 10⁵ m/s. With one relaxation time, the current's spin polarisation is 77%, in favour of the minority spin.", "The remaining notes are on the crystal's structure and ground state.", "The crystal's relaxation began in space group F-43m with 13 atoms in the primitive cell, and didn't keep that symmetry."]}, "run_times": {"this_property": ["r²SCAN single point with band energies, 3 runs (13 atoms, 7×7×7 k-mesh, spin-polarised): from 31 s (bands at 40 k-points) to 78 s (bands at 320 k-points) on 16 vCPUs (AMD EPYC), summing to 2.5 min.", "BoltzTraP2, band interpolation and Boltzmann transport, 2 runs (13 atoms, 5 bands): 5 s (75 irreducible k-points) and 6 s (40 irreducible k-points) on 4 vCPUs (AMD EPYC).", "Together these used 40 vCPU-minutes."]}}